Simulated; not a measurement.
{"formula": "PdH", "space_group": "Fm-3m", "property": "the elastic constants, and the bulk, shear and Young's moduli", "method": {"name": "small strains, starting from the crystal as relaxed in LDA", "program": "our DFT code", "run_in": "LDA", "as_run": ["Our DFT code strained the relaxed crystal, in LDA."], "in_general": "The cell is strained slightly along each independent direction, its atoms are relaxed, and the elastic constants are read from the stresses, in the ground state's own method and magnetic order. The moduli are Hill's means for a dense polycrystal at 0 K. They say how a perfect crystal gives at first, and nothing of when it yields or breaks. Our DFT code, VASP or ABINIT gives the forces and stresses, and our own scripts fit the constants to them. Outside our DFT code they also relax the atoms, and they correct VASP's stress for its cutoff."}, "notes": ["Our DFT code strained the relaxed crystal, in LDA."], "values": {"bulk_modulus_in_GPa": 220, "shear_modulus_in_GPa": 48, "Young's_modulus_in_GPa": 134}, "structure": {"cell": {"a": 4.04}, "sites": [["Pd", "4a", 0, 0, 0], ["H", "4b", 0.5, 0.5, 0.5]], "relaxed_in": "LDA", "starting_structure": "a measured one from the Crystallography Open Database"}, "notes_on_the_results": {"notes": ["Elastic constants in GPa (atoms relaxed under strains of about 2%): C₁₁ = 260, C₁₂ = 200, C₄₄ = 65.2.", "A polycrystal, by Hill's mean: bulk modulus 220 GPa, shear modulus 47.8 GPa, Young's modulus 134 GPa, Poisson's ratio 0.40."]}, "run_times": {"this_calculation": ["Our DFT code, LDA relaxation in a fixed cell for the elastic constants, 2 runs (2 atoms, 29×29×29 k-mesh, 1 step): 5 to 6 s each on 16 vCPUs (Intel Xeon)."]}}